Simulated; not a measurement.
{"formula": "Mg2Al2Se3S2", "space_group": "P-3m1", "property": "dielectric response", "method": {"name": "r²SCAN perturbation theory for the field, and r²SCAN+rVV10 finite displacements for the vibrations, at 0 K", "program": "dft", "known_error": "In our tests against measurements, in r²SCAN, electronic permittivities of main-group and closed-shell compounds were typically 4% too high (65 crystals), and static ones under 20 were 4% off (85, mostly measured at room temperature)."}, "notes": ["The indices and the reflectance, at normal incidence, hold well below the gap and above the vibrations, and the polarisability is by Clausius and Mossotti's relation. A single permittivity is a mean over directions, and the single index and the reflectance follow from the mean electronic permittivity. The principal indices are listed lowest first, and the birefringence is their spread.", "Tensors have x along a and y in the plane of a and b, and a Born tensor is that of the atom at its site's listed position, with a row for each direction of the field. An element's sites are numbered in the structure's order.", "The listed frequencies are harmonic, at Γ and transverse, with each degenerate set given once. Stability away from Γ wasn't calculated.", "The remaining notes are on the crystal's structure and ground state.", "The gap in r²SCAN+rVV10 is typically 20 to 30% too narrow, by our tests."], "structure": {"cell": {"a": 3.814, "c": 15.684}, "sites": [["Mg", "2d", "1/3", "2/3", 0.1021], ["Al", "2d", "1/3", "2/3", 0.6762], ["Se", "1a", 0, 0, 0], ["Se", "2d", "1/3", "2/3", 0.3925], ["S", "2d", "1/3", "2/3", 0.8142]], "relaxed_in": "r²SCAN+rVV10", "starting_structure": "a calculated one, made by putting other elements into a structure from the Materials Project or the Crystallography Open Database and relaxing it with the learned potential PET-OMat"}, "values": {"static_permittivity": 9.06, "electronic_permittivity": 5.07, "ionic_permittivity": 3.99, "refractive_index": 2.25, "principal_refractive_indices": [2.203, 2.275, 2.275], "birefringence": 0.072, "reflectance_below_the_gap": 0.148, "electronic_polarisability_Å3_per_formula_unit": 27.2, "static_permittivity_tensor": [[10.2, 0, 0], [0, 10.2, 0], [0, 0, 6.83]], "electronic_permittivity_tensor": [[5.18, 0, 0], [0, 5.18, 0], [0, 0, 4.86]], "born_charges_e": [{"site": "Mg", "mean": 2.24, "tensor": [[2.35, 0, 0], [0, 2.35, 0], [0, 0, 2.03]]}, {"site": "Al", "mean": 2.45, "tensor": [[2.58, 0, 0], [0, 2.58, 0], [0, 0, 2.18]]}, {"site": "Se1", "mean": -2.27, "tensor": [[-2.41, 0, 0], [0, -2.41, 0], [0, 0, -1.98]]}, {"site": "Se2", "mean": -1.69, "tensor": [[-2.1, 0, 0], [0, -2.1, 0], [0, 0, -0.87]]}, {"site": "S", "mean": -1.87, "tensor": [[-1.62, 0, 0], [0, -1.62, 0], [0, 0, -2.36]]}], "infrared_active_frequencies_cm-1": [54, 128, 135, 240, 249, 296, 321, 545], "permittivity_that_each_adds": [0.23, 0.28, 0.01, 0.22, 1.44, 1.38, 0.25, 0.18], "other_optical_frequencies_cm-1": [40, 83, 104, 239, 252, 296, 350, 577], "highest_polar_longitudinal_frequency_cm-1": 578}, "ground_state": {"method": "r²SCAN+rVV10", "program": "dft", "energy_above_hull_meV_per_atom": 1, "magnetic_order": "none"}, "notes_on_the_results": {"notes": ["Of the 3.99 that the ions add to the mean permittivity, 1.44 comes from the vibration at 249 cm⁻¹ (kinetic energy 63% Mg and 34% S) and 1.38 from that at 296 cm⁻¹ (75% Al and 24% Se). The lowest vibration that adds 0.1 or more is at 54 cm⁻¹ (66% Se, 13% Mg, 11% Al and 10% S), and adds 0.23. The polar vibrations' mean frequency, weighted by what each adds and taken over inverse squares, is 168 cm⁻¹.", "The lowest optical vibration's kinetic energy is 72% Se and 24% Al, and the highest one's 60% Al and 39% S.", "The structure's symmetry forbids piezoelectricity."]}, "run_times": {"this_property": ["r²SCAN+rVV10 finite-difference Γ-point phonons with their ground state (9 atoms, 98 k-points): 41 s on 16 vCPUs (Intel Xeon).", "r²SCAN DFPT permittivity and Born charges with their ground state (9 atoms, 98 k-points, further k-points of its own for the field's response): 47 s on 4 vCPUs (Intel Xeon 6975P-C).", "Together these used 14 vCPU-minutes."]}}